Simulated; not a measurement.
{"formula": "K2CdHfSe4", "space_group": "P2/m", "property": "effective masses", "method": {"name": "r²SCAN+rVV10 without spin–orbit coupling or phonons, as the bare bands' conductivity masses, averaged over each edge's carriers at 300 K", "program": "The DFT code and BoltzTraP2 26.3.1", "known_error": "In our tests against HSE06 with spin–orbit coupling, r²SCAN's mean masses were 8% off for the electrons of 12 semiconductors and 13% off for the holes of nine, which were mostly too light."}, "notes": ["A carrier's mass is the harmonic mean over directions.", "The distance to the next band is the least at one k-point, among the states within 0.1 eV of the edge.", "Values are capped at 50 mₑ. A heavier mass is only rough, and the interpolation's noise can make it far too light.", "Coordinates of k are in the reciprocal axes of the conventional cell."], "caution": "The crystal's structure or ground state is in some doubt; see the notes after the results.", "structure": {"cell": {"a": 7.129, "b": 3.984, "c": 7.851, "beta": 108.02}, "sites": [["K", "1a", 0, 0, 0], ["K", "1e", 0.5, 0.5, 0], ["Cd", "1f", 0, 0.5, 0.5], ["Hf", "1g", 0.5, 0, 0.5], ["Se", "2m", 0.2463, 0, 0.6936], ["Se", "2n", 0.2861, 0.5, 0.2962]], "relaxed_in": "r²SCAN+rVV10", "starting_structure": "a calculated one from the Alexandria database"}, "values": {"electron_mass_mₑ": 0.55, "electron_masses_by_direction_mₑ": {"along b": 0.22, "along [101]": 1.2, "at 6° from [10−1]": "over 50"}, "electron_density_of_states_mass_mₑ": 1.7, "effective_density_of_conduction_states_at_300_K_per_cm3": 5.4e+19, "conduction_bottom_at": "Γ", "distance_to_the_next_conduction_band_eV": 0.77, "hole_mass_mₑ": 0.57, "hole_masses_by_direction_mₑ": {"along b": 0.24, "at 4° from a": 1.1, "at 4° from the normal to the ab plane": 4.8}, "hole_density_of_states_mass_mₑ": 0.96, "effective_density_of_valence_states_at_300_K_per_cm3": 2.4e+19, "valence_top_at": "zone-boundary point k = (0.5, 0, 0)", "distance_to_the_next_valence_band_eV": 0.76}, "ground_state": {"method": "r²SCAN+rVV10", "program": "dft", "energy_above_hull_meV_per_atom": 17, "magnetic_order": "none"}, "notes_on_the_results": {"notes": ["Electrons, whose edge lies at Γ: 0.22 mₑ along b, 1.18 along [101] and 73 at 6° from [10−1], with a harmonic mean of 0.55. Their density-of-states mass, with all bands and valleys, is 1.66 mₑ. At the edge's own wavevector, the next band lies 0.84 eV higher. Among the states within 0.1 eV of the edge, that vertical distance falls to about 0.77 eV.", "The remaining notes are on the crystal's structure and ground state.", "At its size, the gap in r²SCAN+rVV10 is typically 20 to 40% too narrow, by our tests, and can be under half the real one."]}, "run_times": {"this_property": ["r²SCAN+rVV10 single point with band energies, 5 runs (8 atoms, 48 k-points): from 7 s (bands at 80 k-points) to 19 s (bands at 320 k-points) on 16 vCPUs (Intel Xeon), summing to 67 s.", "BoltzTraP2, band interpolation and Boltzmann transport (8 atoms, 2 bands, 572 irreducible k-points): 5 s on 4 vCPUs (Intel Xeon).", "Together these used 18 vCPU-minutes."]}}